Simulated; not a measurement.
{"formula": "K3BaAc2O6", "space_group": "C2/m", "property": "orbital make-up of the electronic states", "method": {"name": "r²SCAN, with Löwdin's projections of the states", "program": "our DFT code", "known_error": "In our tests on 61 crystals, our DFT code and VASP agreed within 0.05 eV on a centre and 1 point on a share nine times in ten, but another choice of orbitals often changes a share by 10 to 60% of itself, and typically moves a centre by 0.1 eV, or by 0.3 for an early metal's d and 0.7 for a metal's p."}, "notes": ["Our DFT code projects the states on free atoms' orbitals, made orthogonal by Löwdin's method, and our own script averages over energy, so counts and shares are approximate.", "A shell's centre is the mean energy of the middle 80% of its filled states, over all its element's atoms, and its marks are the means around their 10% and 90% points. Its count includes its share of the bonds, so a formally empty shell has one too.", "What a shell has below the lowest energy that is counted, as in the 2s bands of N, O and F, is left out, so its count can be short.", "Energies are from the Fermi level, and states are counted down to −12 eV, or −17 for K 3p and Ba 5p. A shell may have gaps between its marks, so its centre is a mean and needn't be a level. Weight in a distant band can pull a mark far out, and the centre too.", "Densities of states are of both spins, and are converged to about 5%, except beside narrow peaks and in dips. Those at the Fermi level are averaged over about 0.1 eV, so beside a steep edge they take in its tail.", "The empty d shell of K isn't projected on, though those of Ca, Sr and Ba are. So the other atoms' figures take in part of that weight, and can read up to about a fifth higher than they would beside one of those three.", "The rest of the states lies in shells that aren't named, such as most elements' outer s, or in no orbital, as between the atoms. Most metals' empty p shells aren't projected on, so their neighbours' counts and shares take in part of that weight.", "The empty d shell of Ba is projected on for the shares, and not for the counts.", "The d shells of Ba and Ac are wide enough to take in part of the neighbours' states, so their weight in the filled states and at the Fermi level can be too high.", "The f shell of Ac is empty in the free atom, so its count is mixed in from other states, and its weight in the filled states and at the Fermi level depends much on the projection.", "These states are calculated without spin–orbit coupling, which would split Ba 5p.", "The remaining notes are on the crystal's structure and ground state.", "r²SCAN can give a metal moments that are too large, or that the real one lacks, and can choose the wrong order."], "caution": "The crystal's structure or ground state is in some doubt; see the notes after the results.", "values": {"filled_shells": {"K 3p": {"electrons_per_atom": 6.0, "centre_eV": -12.65, "lower_mark_eV": -12.8, "upper_mark_eV": -12.4}, "Ba 5p": {"electrons_per_atom": 5.9, "centre_eV": -10.64, "lower_mark_eV": -11.0, "upper_mark_eV": -9.7}, "Ac 6d": {"electrons_per_atom": 1.2, "centre_eV": -1.5, "lower_mark_eV": -3.0, "upper_mark_eV": -0.6}, "Ac 5f": {"electrons_per_atom": 0.5, "centre_eV": -0.99, "lower_mark_eV": -5.4, "upper_mark_eV": -0.3}, "O 2p": {"electrons_per_atom": 5.0, "centre_eV": -1.05, "lower_mark_eV": -1.9, "upper_mark_eV": -0.3}}, "states_at_the_fermi_level_per_eV_per_atom": 0.56, "mean_states_per_eV_per_atom_in_ranges_from_the_fermi_level": {"−1.5 to 0 eV": 1.43, "−0.3 to 0 eV": 0.83, "0 to 0.3 eV": 0.28, "0 to 1.5 eV": 0.055}, "shares_at_the_fermi_level_percent": {"O 2p": 85, "Ac 5f": 4, "Ac 6d": 2, "Ba 5d": 1, "the rest": 9}, "states_at_the_fermi_level_per_eV_per_atom_of_its_element": {"Ba 5d": 0.079, "Ac 6d": 0.056, "Ac 5f": 0.12, "O 2p": 0.96}}, "structure": {"cell": {"a": 6.64, "b": 11.705, "c": 6.623, "beta": 108.57}, "sites": [["K", "2a", 0, 0, 0], ["K", "4g", 0, 0.3358, 0], ["Ba", "2d", 0, 0.5, 0.5], ["Ac", "4h", 0, 0.1646, 0.5], ["O", "4i", 0.2146, 0, 0.7049], ["O", "8j", 0.2515, 0.3235, 0.7055]], "relaxed_in": "r²SCAN", "starting_structure": "a calculated one from the Alexandria database"}, "ground_state": {"method": "r²SCAN", "program": "our DFT code", "energy_above_hull_meV_per_atom": 49, "magnetic_order": "ferromagnetic", "kind_of_order_is_decided_in_this_method": false}, "notes_on_the_results": {"notes": ["Within 1.5 eV of the Fermi level the density of states, per eV and atom and averaged over about 0.1 eV, is highest (1.92) at −0.40 eV. It stays above half of that from −1.88 to −0.23 eV, which reaches beyond those 1.5 eV. Within 1.5 eV of the Fermi level it is lowest (0.000) at the upper end of that range.", "The remaining notes are on the crystal's structure and ground state.", "The magnetic order is undecided, since the lowest states are too close to rank with confidence.", "The ground state's Fermi level lies about 0.3 eV below a gap of about 3.7 eV, with 1 hole between them for every 12 atoms. The crystal's carriers and moments are those of holes in its anions' p bands. A functional without exact exchange spreads such holes too far, and so can a hybrid on the same symmetric structure. A real crystal would probably trap them, on single anions or in bonds between two, and not be a magnetic metal."]}, "run_times": {"this_property": ["Our DFT code, r²SCAN single point with density of states, 2 runs (12 atoms, 294 k-points, 1,584-point k-mesh for the density of states, spin-polarised): 4.2 min each on 16 vCPUs (Intel Xeon).", "Of these, the runs added for the analysis of the shells (methods run: r²SCAN) used 67 vCPU-minutes.", "Of these, the runs added for the analysis of the Fermi level (methods run: r²SCAN) used 67 vCPU-minutes.", "A calculation may also rest on runs that weren't added for it."]}}